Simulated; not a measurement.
{"formula": "Ni(NO3)2·4H2O", "space_group": "P-1", "property": "Bader charges", "method": {"name": "r²SCAN+U+rVV10 (U = 2.4 eV on Ni), with Bader's analysis of the density", "program": "our DFT code", "known_error": "In our tests on over 100 crystals, our DFT code's and VASP's mean charges of an element differed by 0.01 e in the median, and by about 0.3 e at most, in perchlorates, where our DFT code's match a calculation with all the electrons."}, "notes": ["Sites are numbered by element in the order of the structure's list, and are given only where an element's atoms differ by 0.05 e or more.", "A Bader charge is not an oxidation state: in a salt it's usually smaller, and in an alloy it also counts how the atoms share the space.", "Our own script averages the atoms' charges, and gives any maximum of the density on a bond between two like atoms of a non-metal or metalloid to those atoms.", "The remaining notes are on the crystal's structure and ground state.", "In our tests on oxides of divalent Mn or Ni, the gap in r²SCAN with a U was mostly too narrow, by up to 1.8 eV.", "r²SCAN+U+rVV10 can choose the wrong magnetic order, or give one to a crystal that really has none."], "caution": "The crystal's structure or ground state is in some doubt; see the notes after the results.", "structure": {"cell": {"a": 5.404, "b": 7.4, "c": 9.986, "alpha": 67.76, "beta": 78.6, "gamma": 78.42}, "sites": [["N", "2i", 0.1697, 0.2797, 0.0994], ["N", "2i", 0.3472, 0.2039, 0.4109], ["H", "2i", 0.0552, 0.7054, 0.4555], ["H", "2i", 0.2625, 0.3084, 0.7545], ["H", "2i", 0.2262, 0.7249, 0.2178], ["H", "2i", 0.2451, 0.6219, 0.1021], ["H", "2i", 0.2405, 0.8602, 0.4106], ["H", "2i", 0.3038, 0.9401, 0.7716], ["H", "2i", 0.2126, 0.5273, 0.7508], ["H", "2i", 0.4562, 0.9734, 0.8736], ["Ni", "1a", 0, 0, 0], ["Ni", "1h", 0.5, 0.5, 0.5], ["O", "2i", 0.0599, 0.666, 0.8746], ["O", "2i", 0.1588, 0.7327, 0.1318], ["O", "2i", 0.188, 0.1212, 0.391], ["O", "2i", 0.2275, 0.7325, 0.4063], ["O", "2i", 0.2397, 0.1199, 0.0696], ["O", "2i", 0.2637, 0.3305, 0.4753], ["O", "2i", 0.296, 0.0213, 0.8304], ["O", "2i", 0.3393, 0.3678, 0.1011], ["O", "2i", 0.3261, 0.4351, 0.7103], ["O", "2i", 0.4218, 0.8292, 0.626]], "relaxed_in": "r²SCAN+U+rVV10 (U = 2.4 eV on Ni)", "starting_structure": "a calculated one from the Materials Project"}, "values": {"mean_charges_e": {"N": 0.9, "H": 0.64, "Ni": 1.43, "O": -0.84}, "charges_of_unlike_sites_e": {"O1": -0.53, "O2": -1.25, "O3": -0.53, "O4": -1.24, "O5": -0.65, "O6": -0.64, "O7": -1.24, "O8": -0.52, "O9": -1.24, "O10": -0.52}, "mean_basin_volumes_Å3": {"N": 5.3, "H": 1.7, "Ni": 8.9, "O": 14.6}}, "ground_state": {"method": "r²SCAN+U+rVV10", "program": "our DFT code", "energy_above_hull_meV_per_atom": 0, "magnetic_order": "ferromagnetic", "kind_of_order_is_decided_in_this_method": false}, "notes_on_the_results": {"notes": ["The remaining notes are on the crystal's structure and ground state.", "The magnetic order is undecided, since the lowest states are too close to rank with confidence.", "The gap depends on the order: in r²SCAN+U+rVV10 and on the same k-points, another state, with opposed spins and no net moment, has a gap that is 0.10 eV wider."]}, "run_times": {"this_property": ["Our DFT code, r²SCAN+U+rVV10 single point with Bader charges (42 atoms, 120 k-points, spin-polarised): 99 s on 16 vCPUs (AMD EPYC)."]}}